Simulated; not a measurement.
{"formula": "KNaHgSe2", "space_group": "P2/c", "property": "effective masses", "method": {"name": "r²SCAN+rVV10 without spin–orbit coupling or phonons, as the bare bands' conductivity masses, averaged over each edge's carriers at 300 K", "program": "The DFT code and BoltzTraP2 26.3.1", "known_error": "In our tests against HSE06 with spin–orbit coupling, r²SCAN's mean masses were 8% off for the electrons of 12 semiconductors and 13% off for the holes of nine, which were mostly too light."}, "notes": ["A carrier's mass is the harmonic mean over directions.", "The distance to the next band is the least at one k-point, among the states within 0.1 eV of the edge.", "Coordinates of k are in the reciprocal axes of the conventional cell.", "The remaining notes are on the crystal's structure and ground state.", "The gap in r²SCAN+rVV10 is typically 20 to 30% too narrow, by our tests."], "values": {"electron_mass_mₑ": 0.37, "electron_masses_by_direction_mₑ": {"at 8° from the normal to the bc plane": 0.25, "along b": 0.45, "at 8° from c": 0.55}, "electron_density_of_states_mass_mₑ": 0.38, "effective_density_of_conduction_states_at_300_K_per_cm3": 5.9e+18, "conduction_bottom_at": "Γ", "distance_to_the_next_conduction_band_eV": 0.57, "hole_mass_mₑ": 1.4, "hole_masses_by_direction_mₑ": {"at 11° from the normal to the bc plane": 1.1, "along b": 1.4, "at 11° from c": 1.8}, "hole_density_of_states_mass_mₑ": 2.5, "effective_density_of_valence_states_at_300_K_per_cm3": 1e+20, "valence_top_at": "zone-boundary point k = (0.5, 0, 0)", "distance_to_the_next_valence_band_eV": 0.18}, "structure": {"cell": {"a": 7.539, "b": 5.762, "c": 7.329, "beta": 104.52}, "sites": [["K", "2e", 0, 0.2916, 0.25], ["Na", "2f", 0.5, 0.9968, 0.25], ["Hg", "2b", 0.5, 0.5, 0], ["Se", "4g", 0.2452, 0.2267, 0.9327]], "relaxed_in": "r²SCAN+rVV10", "starting_structure": "a calculated one from the Alexandria database"}, "ground_state": {"method": "r²SCAN+rVV10", "program": "dft", "energy_above_hull_meV_per_atom": 15, "magnetic_order": "none"}, "run_times": {"this_property": ["r²SCAN+rVV10 single point with band energies, 6 runs (10 atoms, 36 k-points): from 9 s (bands at 148 k-points) to 20 s (bands at 320 k-points) on 16 vCPUs, summing to 96 s.", "BoltzTraP2, band interpolation and Boltzmann transport (10 atoms, 5 bands, 721 irreducible k-points): 36 s on 4 vCPUs (AMD EPYC).", "Together these used 28 vCPU-minutes."]}}